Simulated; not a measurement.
{"formula": "LaRh3Pd2", "space_group": "P6/mmm", "property": "relaxed structure and formation energy", "method": {"name": "r²SCAN", "program": "dft", "known_error": "On alloys and other crystals with few anions or none in our tests, it missed measured formation enthalpies by 0.05 eV per atom and volumes by 1.5% on average. Its competing phases and elements may have used any of our builds. Put on one zero, their energies agreed within 0.13 meV per atom in nine of ten, but about one magnetic run in fifty ended in another state."}, "notes": ["A learned potential took the relaxation's first steps, and DFT finished it. No distortion of lower symmetry was looked for, except any that an order of spins or orbitals brings, so the crystal may be unstable against one.", "The hull is built from a list of measured and predicted phases of these elements, in the same method. Most of those were relaxed by a learned potential and then loosely by DFT, which in a few left the potential's cell as it was.", "In our tests the cohesive energies of 22 transition metals missed by 0.4 eV per atom on average, and a compound carries its elements' errors in proportion.", "The states at the Fermi level are averaged over about 0.1 eV.", "The formation energy is relative to double hcp La, fcc Rh and fcc Pd (ferromagnetic in r²SCAN, unlike the real metal; the moments lower that metal by about 10 meV per Pd atom).", "Our list of phases has no other structure of this formula, so none was compared."], "caution": "Some of these results are doubtful; see the notes after them.", "values": {"formation_energy_eV_per_atom": -0.426, "energy_above_hull_meV_per_atom": 62, "cohesive_energy_eV_per_atom": 5.17, "band_gap_eV": 0.0, "states_at_fermi_level_per_eV_per_atom": 0.79, "unenhanced_sommerfeld_coefficient_mJ_per_K2_per_mol_of_atoms": 1.87, "density_g_per_cm3": 10.33, "volume_Å3_per_atom": 17.69, "magnetic_order": "antiferromagnetic", "kind_of_order_is_decided_in_this_method": false, "net_moment_μB_per_formula_unit": 0.0, "dimensions_of_bonding": 3, "is_polar": false, "nearest_neighbours_Å": {"Rh–Rh": 2.65, "Rh–Pd": 2.66, "La–Pd": 3.06}, "neighbours": {"La": "6 Pd at 3.06 Å and 12 Rh at 3.43 Å", "Rh": "4 Rh at 2.65 Å, 4 Pd at 2.66 Å and 4 La at 3.43 Å [icosahedron]", "Pd": "6 Rh at 2.66 Å, 3 La at 3.06 Å and 3 Pd at 3.06 Å"}, "lowest_mixture_of_other_formulas": [{"formula": "LaPd3", "space_group": "Pm-3m", "share_of_atoms": 0.444, "formation_energy_eV_per_atom": -0.82, "structure_is_from": "the Materials Project"}, {"formula": "Rh", "share_of_atoms": 0.333}, {"formula": "LaRh3", "space_group": "P6_3/mmc", "share_of_atoms": 0.222, "formation_energy_eV_per_atom": -0.553, "structure_is_from": "the Materials Project"}], "energy_above_that_mixture_meV_per_atom": 62}, "structure": {"cell": {"a": 5.3, "c": 4.362}, "sites": [["La", "1a", 0, 0, 0], ["Rh", "3g", 0.5, 0, 0.5], ["Pd", "2c", "1/3", "2/3", 0]], "relaxed_in": "r²SCAN", "before_relaxation": {"source": "a calculated one from the Alexandria database", "space_group": "P6/mmm", "cell": {"a": 5.326, "c": 4.417}, "sites": [["La", "1a", 0, 0, 0], ["Rh", "3g", 0.5, 0, 0.5], ["Pd", "2c", "1/3", "2/3", 0]]}}, "notes_on_the_results": {"notes": ["The relaxed crystal is itself among the listed phases, one built by analogy with a form of LaNi₂Rh₃.", "The magnetic order is undecided, since the lowest states are too close to rank with confidence. Only some starts reach its moments, and DFT often gives such a metal moments that the real one lacks, so this one's may not be real."]}, "run_times": {"relaxation_and_ground_state": ["The learned potential PET-MAD, first guess at the structure, which DFT may not use (6 atoms): 11 s on 4 vCPUs (AMD EPYC).", "r²SCAN single point, 18 runs: from 7 s (6 atoms, 392 k-points, light settings) to 54 s (12 atoms, 196 k-points, spin-polarised, light settings) on 4 vCPUs, summing to 6.2 min.", "r²SCAN single point (12 atoms, 600 k-points, spin-polarised): 21 s on 16 vCPUs (AMD EPYC).", "r²SCAN relaxation (6 atoms, 441 k-points, 5 steps): 14 s on 4 vCPUs (AMD EPYC).", "r²SCAN relaxation (12 atoms, 600 k-points, spin-polarised, 4 steps): 34 s on 16 vCPUs (AMD EPYC).", "r²SCAN single point with band energies (12 atoms, 600 k-points, bands at 112 k-points, spin-polarised): 33 s on 16 vCPUs (AMD EPYC).", "Together these used 50 vCPU-minutes."]}}